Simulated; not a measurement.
{"formula": "TlPbPuBr6", "space_group": "P-31c", "property": "band gap", "method": {"name": "HSE06, without phonons or spin–orbit coupling", "program": "dft", "known_error": "We have no test on such magnets, and in our tests on four magnetic dioxides of actinides HSE06 missed the measured gap by 0.3 eV on average."}, "notes": ["Whether the gap is direct is judged in the zone of the magnetic cell, which is twice as large as the crystal's primitive cell and folds its bands.", "Spin–orbit coupling, which is left out, splits a partly filled f shell, and may change this gap markedly.", "The remaining notes are on the crystal's structure and ground state.", "A partly filled 5f shell has several states in r²SCAN, and a calculation can end in one that is up to 0.1 eV per atom above the lowest, with another gap and another ranking of the magnetic orders.", "r²SCAN puts the filled 5f levels of plutonium too high and the empty ones too low, so the real gap may be much wider than r²SCAN's, as it was by 1.5 to 2 eV in our tests of three dioxides.", "r²SCAN+rVV10 can choose the wrong magnetic order, or give one to a crystal that really has none."], "caution": "The crystal's structure or ground state is in some doubt; see the notes after the results.", "values": {"band_gap_eV": 3.16, "gap_type": "indirect, but nearly direct", "least_direct_gap_eV": 3.18, "band_gap_with_spin_orbit_eV": null}, "structure": {"cell": {"a": 7.649, "c": 13.436}, "sites": [["Tl", "2b", 0, 0, 0], ["Pb", "2c", "1/3", "2/3", 0.25], ["Pu", "2d", "2/3", "1/3", 0.25], ["Br", "12i", 0.0141, 0.3715, 0.6269]], "relaxed_in": "r²SCAN+rVV10", "starting_structure": "a calculated one from the Alexandria database"}, "ground_state": {"method": "r²SCAN+rVV10", "program": "dft", "energy_above_hull_meV_per_atom": 56, "band_gap_eV": 1.13, "band_gap_with_spin_orbit_eV": 0.96, "magnetic_order": "antiferromagnetic"}, "notes_on_the_results": {"notes": ["HSE06 with spin–orbit coupling isn't set up here for magnets. The change that the coupling makes in r²SCAN+rVV10 would leave a gap of 2.99 eV, but what it does to this partly filled shell there needn't hold in HSE06.", "The remaining notes are on the crystal's structure and ground state.", "The ground state's moments on plutonium are the spins alone, without the orbital moments that spin–orbit coupling brings. The real moments on plutonium, and their order, may be quite different, or they may vanish.", "In its magnetic order, a distortion shifts atoms by up to 0.02 Å, which is averaged out in the structure that is given.", "The ground state's band edges weren't searched for again with spin–orbit coupling, so its gap with that may be too wide."]}, "run_times": {"this_property": ["HSE06 single point with band energies, 2 runs (36 atoms, 4 k-points, bands at 6 k-points, spin-polarised): 66 to 78 min each on 32 vCPUs (Intel Xeon).", "PBEsol+U single point, 2 runs (36 atoms, 2 k-points, spin-polarised): 60 s to 2.1 min each on 4 vCPUs (Intel Xeon).", "PBEsol+U search for the lowest filling of the orbitals (36 atoms, 2 k-points, spin-polarised, light settings): 5.3 min on 4 vCPUs (Intel Xeon).", "Together these used 77 vCPU-hours."]}}